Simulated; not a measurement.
{"formula": "Ca2LaNi3Pt6", "space_group": "R-3m", "property": "electric field gradients and quadrupole couplings", "method": {"name": "r²SCAN", "program": "our DFT code", "known_error": "These runs use our DFT code's usual PAW data, as the ground state did."}, "notes": ["The gradients are for atoms at rest. Vzz is the tensor's principal value of largest size. A coupling is the size of eQVzz/h, for the isotope's tabulated quadrupole moment Q (Stone, IAEA, INDC(NDS)-0833, 2021). A site's number counts its element's sites in the structure's order.", "Spin–orbit coupling is left out, which can move the gradients at and beside Pt. In our tests it moved some heavy elements' by next to nothing, and Bi's in Bi₂Se₃ by over half.", "We haven't compared a gradient at Pt with measurement, so the known error doesn't cover it.", "The gradients are those of the magnetic state, whose order, uneven filling of the orbitals or slight distortion can give a site a gradient or an asymmetry that the structure's symmetry forbids. Where it makes a site's atoms differ, the largest is given. An NQR line leaves out the hyperfine field of that order, which would split it.", "The remaining notes are on the crystal's structure and ground state.", "r²SCAN can give a metal moments that are too large, or that the real one lacks, and can choose the wrong order."], "caution": "Some of these results are doubtful; see the notes after them.", "values": {"sites": {"Ca": {"Vzz_1e21_V_per_m2": -0.19, "asymmetry": 0.0, "isotope": "43Ca", "quadrupole_coupling_size_MHz": 0.191, "highest_NQR_line_MHz": 0.041}, "La": {"Vzz_1e21_V_per_m2": 9.85, "asymmetry": 0.0, "isotope": "139La", "quadrupole_coupling_size_MHz": 49.1, "highest_NQR_line_MHz": 10.5}, "Ni1": {"Vzz_1e21_V_per_m2": -0.91, "asymmetry": 0.0, "isotope": "61Ni", "quadrupole_coupling_size_MHz": 3.57, "highest_NQR_line_MHz": 1.79}, "Ni2": {"Vzz_1e21_V_per_m2": null}, "Pt": {"Vzz_1e21_V_per_m2": -26.3, "asymmetry": 0.24, "Vzz_axis": "at 45° to its shortest bond (to Ni)"}}}, "structure": {"cell": {"a": 5.383, "c": 24.789}, "sites": [["Ca", "6c", 0, 0, 0.1429], ["La", "3a", 0, 0, 0], ["Ni", "3b", 0, 0, 0.5], ["Ni", "6c", 0, 0, 0.3328], ["Pt", "18h", 0.1667, 0.8333, 0.251]], "relaxed_in": "r²SCAN", "starting_structure": "a calculated one from the Open Quantum Materials Database"}, "ground_state": {"method": "r²SCAN", "program": "our DFT code", "energy_above_hull_meV_per_atom": 30, "magnetic_order": "ferromagnetic"}, "notes_on_the_results": {"notes": ["In 10²¹ V/m², Vzz comes out as +0.15 (asymmetry 0.00) at Ni2. That isn't given as a value, since it changes much with the k-points.", "By Löwdin's projections in our DFT code, Pt's d orbitals hold 9.03 electrons, and dxy + dx²−y² − (dxz + dyz)/2 − dz² is +0.15, with z along the axis of Vzz. These counts move charge from anions to cations, so they compare only between sites with like neighbours, and to about 0.03 electron. A positive imbalance makes Vzz more positive, but uneven p orbitals, which aren't counted, often outweigh it.", "The gradient at Pt is what is left of large parts that cancel.", "The gradient at Ni1 is less sure than the known error says. In our repeats of gradients over 0.3 × 10²¹ V/m² that passed our other checks, our DFT code's and VASP's sizes differed by over a quarter at 17 of 48 sites of Ni, against 4% of the sites of most other elements.", "At Ca, La and Ni1, a coarser mesh of k-points may change the gradient by up to a quarter, or by 0.04 × 10²¹ V/m² where it is small."]}, "run_times": {"this_property": ["Our DFT code, r²SCAN single point with electric field gradients (12 atoms, 864 k-points, spin-polarised): 50 s on 16 vCPUs (Intel Xeon).", "Our DFT code, r²SCAN single point with electric field gradients on a coarser k-mesh as a check (12 atoms, 500 k-points, spin-polarised): 5.2 min on 4 vCPUs (Intel Xeon).", "Our DFT code, r²SCAN single point (12 atoms, 500 k-points, spin-polarised): 47 s on 16 vCPUs (AMD EPYC).", "Together these used 46 vCPU-minutes."]}}